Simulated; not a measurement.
{"formula": "AgAl3As2Te2", "space_group": "P-4m2", "property": "dielectric response", "method": {"name": "r²SCAN perturbation theory for the field, and r²SCAN+rVV10 finite displacements for the vibrations, at 0 K", "program": "dft"}, "notes": ["In our tests on crystals that have gaps under 1.5 eV and no Pb or Bi, the electronic permittivity was up to 40% off.", "The indices and the reflectance, at normal incidence, hold well below the gap and above the vibrations, and the polarisability is by Clausius and Mossotti's relation. A single permittivity is a mean over directions, and the single index and the reflectance follow from the mean electronic permittivity. The principal indices are listed lowest first, and the birefringence is their spread.", "Tensors have x along a and y in the plane of a and b, and a Born tensor is that of the atom at its site's listed position, with a row for each direction of the field. An element's sites are numbered in the structure's order.", "The listed frequencies are harmonic, at Γ and transverse, with each degenerate set given once. Stability away from Γ wasn't calculated.", "The static permittivity is for a cell that keeps its shape, so it leaves out any part from a piezoelectric strain.", "The values leave out spin–orbit coupling.", "The remaining notes are on the crystal's structure and ground state.", "r²SCAN+rVV10 puts Cu's and Ag's filled d levels too high, so such a compound's gap is typically 0.6 to 1.1 eV too narrow, and can close."], "caution": "Some of these results are doubtful; see the notes after them.", "values": {"static_permittivity": 9.8, "electronic_permittivity": 8.0, "ionic_permittivity": 1.8, "refractive_index": 2.83, "principal_refractive_indices": [2.805, 2.805, 2.877], "birefringence": 0.072, "reflectance_below_the_gap": 0.228, "electronic_polarisability_Å3_per_formula_unit": 35.1, "static_permittivity_tensor": [[9.82, 0, 0], [0, 9.82, 0], [0, 0, 9.76]], "electronic_permittivity_tensor": [[7.87, 0, 0], [0, 7.87, 0], [0, 0, 8.28]], "born_charges_e": [{"site": "Ag", "mean": 1.08, "tensor": [[0.95, 0, 0], [0, 0.95, 0], [0, 0, 1.34]]}, {"site": "Al1", "mean": 2.14, "tensor": [[2.23, 0, 0], [0, 2.23, 0], [0, 0, 1.95]]}, {"site": "Al2", "mean": 2.26, "tensor": [[2.31, 0, 0], [0, 2.4, 0], [0, 0, 2.08]]}, {"site": "As", "mean": -2.18, "tensor": [[-2.38, 0, 0], [0, -2.23, 0], [0, 0, -1.94]]}, {"site": "Te", "mean": -1.69, "tensor": [[-2.15, 0, 0], [0, -1.13, 0], [0, 0, -1.79]]}], "infrared_active_frequencies_cm-1": [31, 68, 97, 110, 127, 157, 295, 319, 336, 357, 376], "permittivity_that_each_adds": [0.01, 0.01, 0.0, 0.05, 0.14, 0.08, 0.26, 0.03, 0.84, 0.36, 0.0], "other_optical_frequencies_cm-1": [105, 189, 380], "highest_polar_longitudinal_frequency_cm-1": 381}, "structure": {"cell": {"a": 4.123, "c": 12.369}, "sites": [["Ag", "1a", 0, 0, 0], ["Al", "1d", 0, 0, 0.5], ["Al", "2f", 0.5, 0.5, 0.2775], ["As", "2g", 0, 0.5, 0.3886], ["Te", "2g", 0, 0.5, 0.8522]], "relaxed_in": "r²SCAN+rVV10", "starting_structure": "a calculated one, made by putting other elements into a structure from the Materials Project or the Crystallography Open Database and relaxing it with the learned potential PET-OMat"}, "ground_state": {"method": "r²SCAN+rVV10", "program": "dft", "energy_above_hull_meV_per_atom": 32, "magnetic_order": "none"}, "notes_on_the_results": {"notes": ["The least direct gap is only 1.25 eV in r²SCAN, whose gaps are usually too narrow, so the electronic permittivity and the figures that follow from it may be too large. In our tests r²SCAN's ε∞ was 7% above measurement in GaAs, but 29% in Cu₂O, whose band edge has d states.", "Of the 1.80 that the ions add to the mean permittivity, 0.84 comes from the vibration at 336 cm⁻¹ (kinetic energy 73% Al and 27% As), 0.36 from that at 357 cm⁻¹ (78% Al and 20% As) and 0.26 from that at 295 cm⁻¹ (84% Al and 15% Te). The lowest vibration that adds 0.1 or more is at 127 cm⁻¹ (57% Te and 40% Ag), and adds 0.14. The polar vibrations' mean frequency, weighted by what each adds and taken over inverse squares, is 259 cm⁻¹. That leaves out those under 127 cm⁻¹, which together add only 0.07.", "The lowest optical vibration's kinetic energy is 40% Te, 40% Ag and 12% As, and the highest one's 87% Al."], "on_the_method": {"known_error": "In our tests against measurements, in r²SCAN, electronic permittivities over 5, in transition metals' compounds, were typically 16% too high (12 crystals), and static ones under 20 in those compounds were 13% off (10, mostly measured at room temperature)."}}, "run_times": {"this_property": ["r²SCAN+rVV10 finite-difference Γ-point phonons with their ground state (8 atoms, 128 k-points): 50 s on 16 vCPUs (AMD EPYC).", "r²SCAN DFPT permittivity and Born charges with their ground state (8 atoms, 128 k-points, 432-point k-mesh for the density and further k-points of its own for the field's response): 34 s on 16 vCPUs (AMD EPYC).", "Together these used 22 vCPU-minutes."]}}